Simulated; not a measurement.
{"formula": "FeTaTe4", "space_group": "C2/m", "property": "one free layer's structure and bands, and the energy to peel it off the crystal", "method": {"name": "r²SCAN+rVV10", "program": "dft", "known_error": "Layers with moments or a Hubbard U are all but untested against measurement, and in our tests of r²SCAN+rVV10 on others its exfoliation energies lay within the wide scatter of measurements for three crystals and 35% under the one measurement for a fourth, and of gapless layers only graphene has been compared, whose work function it put 0.3 eV too low."}, "notes": ["The layer's values leave out spin–orbit coupling.", "The free layer keeps the order of spins that it has within the crystal, and no other was tried.", "r²SCAN can give a metal moments that the real one lacks, so the layer's may be false, and so may the bands that it has with them.", "The shortest contact between the crystal's layers is Te–Te.", "The layer was relaxed with about 14 Å of vacuum between its images, keeping its symmetry, and wasn't tested for distortions or unstable vibrations. Its cell is converged to about 0.3% by its stress, with any steps made between relaxations in fixed cells.", "The space group and the ground state are the bulk crystal's, as are the sizes of the errors in the later notes, though their warnings about the method hold for the layer too.", "The remaining notes are on the crystal's structure and ground state.", "r²SCAN+rVV10 can give a metal moments that are too large, or that the real one lacks, and can choose the wrong order."], "structure": {"free_layer": {"layer_group_in_its_standard_setting": "p2_1/m11", "cell": {"a": 3.643, "b": 24.873, "gamma": 90.0}, "columns": ["element", "x", "y", "height_Å", "moment_within_its_sphere_μB"], "atoms": [["Fe", 0.75, 0.176, -0.067, 1.76], ["Fe", 0.75, 0.676, -0.067, -1.76], ["Fe", 0.25, 0.324, 0.067, 1.76], ["Fe", 0.25, 0.824, 0.067, -1.76], ["Ta", 0.75, 0.4195, -0.084, -0.18], ["Ta", 0.75, 0.9195, -0.084, 0.18], ["Ta", 0.25, 0.0805, 0.084, -0.18], ["Ta", 0.25, 0.5805, 0.084, 0.18], ["Te", 0.25, 0.3897, -1.994, -0.03], ["Te", 0.25, 0.8897, -1.994, 0.03], ["Te", 0.25, 0.1534, -1.874, -0.04], ["Te", 0.25, 0.6534, -1.874, 0.04], ["Te", 0.75, 0.0208, -1.516, 0.01], ["Te", 0.75, 0.5208, -1.516, -0.01], ["Te", 0.75, 0.271, -1.294, -0.22], ["Te", 0.75, 0.771, -1.294, 0.22], ["Te", 0.25, 0.229, 1.294, -0.22], ["Te", 0.25, 0.729, 1.294, 0.22], ["Te", 0.25, 0.4792, 1.516, 0.01], ["Te", 0.25, 0.9792, 1.516, -0.01], ["Te", 0.75, 0.3466, 1.874, -0.04], ["Te", 0.75, 0.8466, 1.874, 0.04], ["Te", 0.75, 0.1103, 1.994, -0.03], ["Te", 0.75, 0.6103, 1.994, 0.03]], "relaxed_in": "r²SCAN+rVV10"}, "bulk_crystal": {"cell": {"a": 15.408, "b": 3.668, "c": 12.569, "beta": 119.96}, "sites": [["Fe", "4i", 0.2428, 0, 0.3476], ["Ta", "4i", 0.2453, 0, 0.8339], ["Te", "4i", 0.141, 0, 0.9738], ["Te", "4i", 0.1564, 0, 0.4864], ["Te", "4i", 0.3928, 0, 0.7819], ["Te", "4i", 0.3972, 0, 0.3121]], "relaxed_in": "r²SCAN+rVV10", "starting_structure": "a calculated one from the Open Quantum Materials Database"}}, "values": {"exfoliation_energy_meV_per_Å2": 23.6, "exfoliation_energy_meV_per_atom": 91, "layer_band_gap_eV": 0.0, "layer_work_function_eV": 4.68, "layer_magnetic_order": "antiferromagnetic", "layer_thickness_between_outermost_nuclei_Å": 3.99, "layer_strain_when_freed_percent": {"least": -1.1, "greatest": -0.7}, "layer_spacing_in_the_crystal_Å": 6.67, "shortest_contact_between_layers_Å": 3.82}, "ground_state": {"method": "r²SCAN+rVV10", "program": "dft", "energy_above_hull_meV_per_atom": 20, "magnetic_order": "antiferromagnetic"}, "notes_on_the_results": {"notes": ["The layer's bands touch or nearly do, so in this method any gap is under 0.05 eV.", "The cell given is the layer's magnetic one, with 2 times the area of its chemical cell."]}, "run_times": {"this_property": ["r²SCAN+rVV10 single point, 14 runs (24 atoms, spin-polarised): from 82 s (45 k-points, cell with vacuum) to 6.3 min (450 k-points) on 16 vCPUs, summing to 62 min.", "r²SCAN+rVV10 relaxation in a fixed cell, 4 runs (24 atoms, 45 k-points, spin-polarised, cell with vacuum): from 98 s to 2.0 min (both of those: 5 steps) on 16 vCPUs (Intel Xeon), summing to 7.2 min.", "r²SCAN+rVV10 single point with band energies, 2 runs (24 atoms, 45 k-points, spin-polarised, cell with vacuum): 73 s (bands at 20 k-points) and 4.0 min (bands at 63 k-points) on 16 vCPUs.", "Together these used 20 vCPU-hours."]}}